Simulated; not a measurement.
{"formula": "Tl3Ca2NpTe6", "space_group": "C2/m", "property": "magnetic ground state among collinear orders", "method": {"name": "r²SCAN+rVV10", "program": "dft", "known_error": "On compounds of Ce, Yb and the actinides in our tests, it told rightly whether a magnet has a net moment or is an antiferromagnet in 29 of 41, and gave moments to 30 of 43 that have no magnetic order."}, "notes": ["The moments are spins alone, and a site's is that within a sphere whose radius is about 0.4 of its atom's shortest bond.", "A label such as Te1 counts that element's sites, in the structure's order.", "The values with spin–orbit coupling rest on a further run, with no atom moved and the spins started along c. All the others leave it out. A small change in an actinide's spin doesn't show that the coupling matters little.", "A partly filled 5f shell has several states in r²SCAN, and a calculation can end in one that is up to 0.1 eV per atom above the lowest, with another gap and another ranking of the magnetic orders. In our tests, r²SCAN's volumes for metals with moments on uranium, plutonium or americium ran from 6% too small to 15% too large.", "The moments on neptunium are the spins alone, without the orbital moment, which opposes the spin and is usually as large or larger. The real moments on neptunium, and their order, may be quite different, and in many such metals they vanish.", "DFT can miss strong correlation in the 5f bands of neptunium, so the real states at the Fermi level may be quite different.", "r²SCAN+rVV10 can give a metal moments that are too large, or that the real one lacks, and can choose the wrong order."], "caution": "Some of these results are doubtful; see the notes after them.", "values": {"magnetic_order": "antiferromagnetic", "kind_of_order_is_decided_in_this_method": true, "net_moment_μB_per_formula_unit": 0.0, "site_moments_μB": {"Np": [3.28, -3.28], "Te1": [0.08, -0.08], "Te2": [0.11, -0.11]}, "with_spin_orbit": {"sizes_of_spin_moments_μB": {"Np": 3.09}}, "without_it_on_the_same_k_points": {"sizes_of_spin_moments_μB": {"Np": 3.29}}, "list_of_orders": [{"order": "spins opposed in half of the Np–Np pairs at 7.71 Å and all at 8.37 Å", "energy_meV_per_magnetic_atom": -10.0}, {"order": "spins opposed in all of the Np–Np pairs at 7.71 Å and all at 8.37 Å", "energy_meV_per_magnetic_atom": -9.5}, {"order": "spins opposed in none of the Np–Np pairs at 7.71 Å and all at 8.37 Å", "energy_meV_per_magnetic_atom": -8.4}, {"order": "the ground state's order (spins opposed in all of the Np–Np pairs at 7.71 Å and none at 8.37 Å)", "energy_meV_per_magnetic_atom": -6.4}, {"order": "parallel spins", "energy_meV_per_magnetic_atom": 0}]}, "structure": {"cell": {"a": 7.744, "b": 13.294, "c": 8.394, "beta": 107.69}, "sites": [["Tl", "2a", 0, 0, 0], ["Tl", "4g", 0, 0.3291, 0], ["Ca", "4h", 0, 0.1653, 0.5], ["Np", "2d", 0, 0.5, 0.5], ["Te", "4i", 0.2572, 0, 0.7283], ["Te", "8j", 0.2338, 0.3405, 0.7211]], "relaxed_in": "r²SCAN+rVV10", "starting_structure": "a calculated one from the Alexandria database"}, "ground_state": {"method": "r²SCAN+rVV10", "program": "dft", "energy_above_hull_meV_per_atom": 74}, "notes_on_the_results": {"notes": ["By their coarse meshes of k-points, the list's energies can be several meV off.", "Spins are opposed in all of the Np–Np pairs at 7.69 Å and in none at 7.74 Å. The spins form alternating (010) layers, 6.6 Å apart. With its spins parallel, the net moment is 2.40 μB per formula unit, which counts the spin outside the spheres too.", "This is the lowest state found from six collinear starts. The list's distances and energies, per Np, are from rougher runs with fewer k-points, on the structure relaxed from parallel spins. With the two compared states relaxed and with the full k-points, this state lies 14.5 meV per Np below parallel spins. The order that is lowest in the list has no final run to set against this one, so the pattern of the opposed spins is in doubt. The list leaves out further states, from −0.3 up.", "Spin–orbit coupling takes the ground state's density of states at the Fermi level from 0.20 to 0.48 per eV per atom."]}}